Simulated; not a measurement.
{"film": "amorphous InGaZnO₄", "defect": "an oxygen vacancy", "method": "Plane-wave PAW DFT in VASP 6.6.1, with the potentials In_d, Ga_d_GW, Zn, O and H, at 450 eV, in a periodic amorphous cell of about 72 metal atoms, made self-consistent at the one k-point (¼, ¼, ¼). Each run begins with a rough one in PBEsol, which in a charged cell gives a BRMIX warning, as it starts from neutral atoms. Every run is a single point at a structure that r²SCAN relaxed in our DFT code, in a cell that a learned potential had quenched. A defect's structure is a minimum from a search about one site. It needn't be the lowest there, nor its charge the stable one. The cell has one defect for about 100 O, and a uniform background cancels any charge. Its O are matched to the perfect film's by the least movement, which also names any vacant site, and a distance from the defect is from the nearest of that site and its H. r²SCAN and LAK are meta-GGAs, and HSE06 is a screened hybrid. A hyperfine coupling, as ESR or ENDOR sees it, is between the cell's one unpaired electron and a nucleus, with the atoms at rest, scalar relativity and no spin–orbit coupling. It has an isotropic (Fermi contact) part and a dipolar one, and its principal values include both. The core's polarisation is included for O, and left out for the metals. The nuclear g-factors are 5.586 for ¹H, −0.758 for ¹⁷O, 1.231 for ¹¹⁵In, 1.344 for ⁶⁹Ga and 0.350 for ⁶⁷Zn, from PySCF's table. An atom's spin is that within its own sphere, so the atoms' spins add up to less than one, and H's small sphere holds only about 37% of a neutral H atom's. The spread is the share of the atoms over which the spin lies, by the participation ratio of their spins' sizes. The pattern's standard deviation is that in field of all the ESR lines together, resolved splittings included, from the couplings of all the cell's In, Ga and H, taken as those isotopes, over all directions, at a g of 2 and in a much greater field. It isn't one line's width, and where one nucleus gives most of it, ESR may see separate lines. In, Ga and Zn count as bonded to O within 2.65, 2.35 and 2.5 Å, and to H within 2.45, 2.2 and 2.25, and H to O within 1.3.", "film's_making": "The film is modelled by 8 cubic, periodic and stoichiometric cells of 168 atoms, with no surface and no hydrogen of their own. A learned potential cooled each from a melt, at 10 K/ps from 1,900 to 700 K, at no pressure. r²SCAN relaxed the cells to zero pressure, though a cube keeps a shear stress of about 1 GPa, and aged them: it put a vacancy (neutral, and +2) or a proton at each O, or a hydride beside each metal atom, relaxed, undid that and relaxed again, and kept any form that was over 0.04 eV lower with no O–O or metal–metal bond. A wider search can still find lower ones. A sputtered or ALD film isn't made so, and its structure may differ.", "known_errors": "Such a form is almost never the stable one, and many sites have none. Of about 2,100, 99% lay over the mean of the two neighbouring charges in HSE06, and a neutral H atom by 1.7 to 3.2 eV. In eight small radicals in r²SCAN, each element's largest principal values were on average within 3% of those of PySCF with all electrons. In another, whose spin lies in a p orbital of O, r²SCAN's isotropic part there was 50% too large, and HSE06's 4%. At a Zn with spin in its d shell, the core's term that is left out can exceed the isotropic coupling. In six defects' cells in r²SCAN, four k-points moved the largest isotropic coupling by at most 3%, though in three the gap closed, so a larger cell, which wasn't tried, might not hold the electron so. LAK's and HSE06's values are at r²SCAN's structure, and would differ at their own. No second code has repeated a film.", "lab_check": "Against the largest principal values at ten nuclei, of interstitial Zn in ZnSe, H in CaF₂, muonium in MgO and the radicals ZnH, GaO and InO, HSE06's median miss was 5%, with eight within 30%, which passes our bars of 15% and three quarters. r²SCAN's was 5%, and LAK's 6%. But the only Ga and In among them, in GaO and InO, were 46 and 68% too small in HSE06, 30 and 44% in r²SCAN, and 10 and 12% in LAK. We found no measured coupling of a vacancy, or in a film.", "series": "Hyperfine couplings: oxygen vacancies in amorphous InGaZnO₄", "cell": {"name": "cell 6, site 131", "atoms_with_no_defect": "In24 Ga24 Zn24 O96", "side_Å": 12.75, "film's_density_g/cm³": 5.84}, "charge": "+1", "metals_about_the_vacant_site_in_the_perfect_film": "InGaZn2", "about_this_form": ["This form is a minimum in r²SCAN, but not in HSE06. Relaxing it in HSE06 in our DFT code led to another structure, with a move of 1.3 Å and a formation energy about 1.4 eV lower, whose highest electron lies in the conduction band. All values here, HSE06's included, are at r²SCAN's structure."], "electrons": "one more than O²⁻, OH⁻, H⁻ and H₂ need", "spin's_spread": {"r²SCAN": 0.049, "LAK": 0.048, "HSE06": 0.042}, "atom_with_the_most_spin_in_its_sphere": {"r²SCAN": "Ga 47", "LAK": "Ga 47", "HSE06": "Ga 47"}, "nuclei,_which_are_any_H_and_the_atoms_with_the_most_spin_or_contact_density": [{"nucleus": "⁶⁹Ga of atom 47", "neighbours": "O at 1.86, 1.92, 1.96 and 1.98 Å; nearest metal Zn at 2.71 Å", "from_the_defect_Å": 1.91, "in_the_perfect_film": "O at 1.85, 1.86, 1.92, 1.98 and 2.02 Å; nearest metal Zn at 2.93 Å", "moved_from_there_Å": 0.16, "spin_in_s,_p_and_d": {"r²SCAN": "0.059 0.078 0.014", "LAK": "0.061 0.080 0.013", "HSE06": "0.064 0.084 0.015"}, "isotropic_coupling_MHz": {"r²SCAN": 1107, "LAK": 1153, "HSE06": 1195}, "principal_values_MHz": {"r²SCAN": [1052, 1055, 1213], "LAK": [1093, 1096, 1270], "HSE06": [1137, 1139, 1310]}}, {"nucleus": "⁶⁷Zn of atom 66", "neighbours": "O at 1.96, 2.01 and 2.10 Å; nearest metal Ga at 2.71 Å", "from_the_defect_Å": 1.61, "in_the_perfect_film": "O at 1.96, 1.97, 2.09, 2.14 and 2.38 Å; nearest metal Zn at 2.88 Å", "moved_from_there_Å": 0.82, "spin_in_s,_p_and_d": {"r²SCAN": "0.058 0.044 0.008", "LAK": "0.060 0.047 0.006", "HSE06": "0.063 0.046 0.008"}, "isotropic_coupling_MHz": {"r²SCAN": 262, "LAK": 258, "HSE06": 275}, "principal_values_MHz": {"r²SCAN": [252, 255, 279], "LAK": [248, 251, 277], "HSE06": [265, 267, 293]}}, {"nucleus": "¹⁷O of atom 100", "neighbours_(and_how_many_O_each_metal_has)": "Ga at 1.91 Å (5 O), Zn at 1.91 Å (4 O), Ga at 1.92 Å (4 O)", "from_the_defect_Å": 3.11, "in_the_perfect_film": "Ga at 1.96 Å (5 O), Zn at 1.96 Å (4 O), Ga at 2.02 Å (5 O), Zn at 2.09 Å (5 O)", "moved_from_there_Å": 0.5, "spin_in_s,_p_and_d": {"r²SCAN": "0.007 0.090 0.000", "LAK": "0.008 0.091 0.000", "HSE06": "0.008 0.090 0.000"}, "isotropic_coupling_MHz": {"r²SCAN": -65, "LAK": -70, "HSE06": -66}, "principal_values_MHz": {"r²SCAN": [-47, -48, -100], "LAK": [-54, -54, -103], "HSE06": [-48, -49, -102]}}, {"nucleus": "¹⁷O of atom 120", "neighbours_(and_how_many_O_each_metal_has)": "Zn at 1.94 Å (3 O), Zn at 1.98 Å (4 O), Zn at 2.01 Å (3 O), Zn at 2.04 Å (5 O)", "from_the_defect_Å": 2.34, "in_the_perfect_film": "Zn at 1.91 Å (4 O), Zn at 1.96 Å (5 O), Zn at 1.99 Å (5 O), Zn at 2.07 Å (4 O)", "moved_from_there_Å": 0.41, "spin_in_s,_p_and_d": {"r²SCAN": "0.008 0.043 0.000", "LAK": "0.008 0.049 0.000", "HSE06": "0.008 0.041 0.000"}, "isotropic_coupling_MHz": {"r²SCAN": -72.3, "LAK": -72.5, "HSE06": -72.0}, "principal_values_MHz": {"r²SCAN": [-63.5, -63.9, -89.5], "LAK": [-63.9, -64.0, -89.7], "HSE06": [-63.1, -63.7, -89.3]}}, {"nucleus": "⁶⁷Zn of atom 65", "neighbours": "O at 1.99, 2.04, 2.04, 2.10 and 2.25 Å; nearest metal Zn at 2.83 Å", "from_the_defect_Å": 3.84, "in_the_perfect_film": "O at 1.99, 2.00, 2.08, 2.13 and 2.20 Å; nearest metal Zn at 2.79 Å", "moved_from_there_Å": 0.04, "spin_in_s,_p_and_d": {"r²SCAN": "0.003 0.002 0.001", "LAK": "0.003 0.002 0.001", "HSE06": "0.003 0.001 0.000"}, "isotropic_coupling_MHz": {"r²SCAN": 14.0, "LAK": 12.1, "HSE06": 11.0}, "principal_values_MHz": {"r²SCAN": [13.5, 13.8, 14.8], "LAK": [11.5, 11.8, 12.9], "HSE06": [10.6, 10.8, 11.8]}}, {"nucleus": "¹¹⁵In of atom 0", "neighbours": "O at 2.13, 2.17, 2.18, 2.25, 2.32 and 2.50 Å; nearest metal Zn at 3.06 Å", "from_the_defect_Å": 4.35, "in_the_perfect_film": "O at 2.12, 2.13, 2.16, 2.21, 2.33 and 2.52 Å; nearest metal Zn at 3.05 Å", "moved_from_there_Å": 0.02, "spin_in_s,_p_and_d": {"r²SCAN": "0.002 0.000 0.000", "LAK": "0.002 0.000 0.000", "HSE06": "0.002 0.000 0.000"}, "isotropic_coupling_MHz": {"r²SCAN": 66.9, "LAK": 49.7, "HSE06": 47.2}, "principal_values_MHz": {"r²SCAN": [66.4, 66.6, 67.8], "LAK": [49.2, 49.4, 50.6], "HSE06": [46.6, 46.8, 48.2]}}], "ESR_pattern's_standard_deviation_mT": {"whole": {"r²SCAN": 45.8, "LAK": 47.0, "HSE06": 48.6}, "without_the_nucleus_that_adds_most": {"r²SCAN": 11.6, "LAK": 8.6, "HSE06": 8.5}}, "run_times": ["r²SCAN single point with spin, and hyperfine couplings, in VASP (167 atoms): 2,148 s on 16 vCPUs (AMD EPYC).", "LAK single point with spin, and hyperfine couplings, in VASP (167 atoms): 1,453 s on 16 vCPUs (Intel Xeon).", "HSE06 single point with spin, and hyperfine couplings, in VASP (167 atoms): 6,579 s on 32 vCPUs (Intel Xeon)."]}